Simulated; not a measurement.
{"formula": "NbVIr2", "space_group": "P4/mmm", "property": "relaxed structure and formation energy", "method": {"name": "r²SCAN", "program": "dft", "known_error": "On magnetic metals in our tests, it missed measured formation enthalpies by 0.08 eV per atom and volumes by 2% on average. Its competing phases and elements may have used any of our builds. Put on one zero, their energies agreed within 0.13 meV per atom in nine of ten, but about one magnetic run in fifty ended in another state."}, "notes": ["A learned potential took the relaxation's first steps, and DFT finished it. No distortion of lower symmetry was looked for, except any that an order of spins or orbitals brings, so the crystal may be unstable against one.", "The values with spin–orbit coupling rest on a further run, with no atom moved and the spins started along c. All the others leave it out.", "The hull is built from a list of measured and predicted phases of these elements, in the same method. Most of those were relaxed by a learned potential and then loosely by DFT, which in a few left the potential's cell as it was.", "In our tests the cohesive energies of 22 transition metals missed by 0.4 eV per atom on average, and a compound carries its elements' errors in proportion.", "The states at the Fermi level are averaged over about 0.1 eV.", "The formation energy is relative to bcc Nb, bcc V and fcc Ir.", "Our list of phases has no other structure of this formula, so none was compared.", "r²SCAN can give a metal moments that are too large, or that the real one lacks, and can choose the wrong order."], "caution": "Some of these results are doubtful; see the notes after them.", "values": {"formation_energy_eV_per_atom": -0.583, "energy_above_hull_meV_per_atom": 30, "cohesive_energy_eV_per_atom": 6.92, "band_gap_eV": 0.0, "states_at_fermi_level_per_eV_per_atom": 0.67, "unenhanced_sommerfeld_coefficient_mJ_per_K2_per_mol_of_atoms": 1.59, "density_g_per_cm3": 14.69, "volume_Å3_per_atom": 14.92, "magnetic_order": "antiferromagnetic", "kind_of_order_is_decided_in_this_method": true, "net_moment_μB_per_formula_unit": 0.0, "formation_energy_with_spin_orbit_eV_per_atom": -0.582, "band_gap_with_spin_orbit_eV": 0.0, "states_at_fermi_level_with_spin_orbit_per_eV_per_atom": 0.68, "dimensions_of_bonding": 3, "is_polar": false, "nearest_neighbours_Å": {"Nb–Ir": 2.74, "V–Ir": 2.74}, "neighbours": {"Nb": "8 Ir at 2.74 Å and 4 V at 2.82 Å [cuboctahedron]", "V": "8 Ir at 2.74 Å and 4 Nb at 2.82 Å [cuboctahedron]", "Ir": "4 Nb at 2.74 Å, 4 V at 2.74 Å and 4 Ir at 2.82 Å [cuboctahedron]"}, "shortest_distances_of_other_pairs_Å": {"Nb–Nb": 3.75, "V–V": 3.75}, "lowest_mixture_of_other_formulas": [{"formula": "V3Ir", "space_group": "Pm-3n", "share_of_atoms": 0.333, "formation_energy_eV_per_atom": -0.563, "structure_is_from": "the Materials Project"}, {"formula": "NbIr3", "space_group": "P6_3/mmc", "share_of_atoms": 0.333, "formation_energy_eV_per_atom": -0.687, "structure_is_by_analogy": true}, {"formula": "NbIr", "space_group": "Cmcm", "share_of_atoms": 0.333, "formation_energy_eV_per_atom": -0.59}], "energy_above_that_mixture_meV_per_atom": 30}, "structure": {"cell": {"a": 3.988, "c": 3.753}, "sites": [["Nb", "1a", 0, 0, 0], ["V", "1c", 0.5, 0.5, 0], ["Ir", "2e", 0, 0.5, 0.5]], "relaxed_in": "r²SCAN", "before_relaxation": {"source": "a calculated one from the Alexandria database", "space_group": "P4/mmm", "cell": {"a": 3.972, "c": 3.828}, "sites": [["Nb", "1a", 0, 0, 0], ["V", "1c", 0.5, 0.5, 0], ["Ir", "2e", 0, 0.5, 0.5]]}}, "notes_on_the_results": {"notes": ["The NbIr₃ in the mixture lies 9 meV per atom below a measured form, which is in space group Pm-3m (COD 1538111).", "In its magnetic order, a distortion strains the crystal by up to 0.4%, which is averaged out in the structure that is given."]}, "run_times": {"relaxation_and_ground_state": ["The learned potential PET-OMat, first guess at the structure, which DFT may not use (4 atoms): 5 s on 4 vCPUs (AMD EPYC).", "r²SCAN single point, 11 runs: from 4 s (4 atoms, 150 k-points, spin-polarised) to 22 s (8 atoms, 384 k-points, spin-polarised, light settings) on 4 vCPUs (Intel Xeon), summing to 2.2 min.", "r²SCAN single point (8 atoms, 800 k-points, spin-polarised): 16 s on 16 vCPUs (Intel Xeon).", "r²SCAN relaxation (4 atoms, 600 k-points, spin-polarised, 5 steps): 22 s on 4 vCPUs (Intel Xeon).", "r²SCAN relaxation, 3 runs (spin-polarised): from 10 s (8 atoms, 300 k-points, 5 steps) to 25 s (8 atoms, 800 k-points, 4 steps) on 16 vCPUs (Intel Xeon), summing to 54 s.", "r²SCAN single point with band energies (8 atoms, 800 k-points, bands at 283 k-points, spin-polarised): 19 s on 16 vCPUs (Intel Xeon).", "r²SCAN single point with density of states (8 atoms, 192 k-points, 1,536-point k-mesh for the density of states, spin-polarised): 12 s on 16 vCPUs (Intel Xeon).", "r²SCAN+SOC single point with density of states (8 atoms, 192 k-points, 1,536-point k-mesh for the density of states): 35 s on 16 vCPUs (Intel Xeon).", "Together these used 47 vCPU-minutes."]}}